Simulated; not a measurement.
{"formula": "Sc8CSe3S4", "space_group": "R-3m", "property": "band gap", "method": {"name": "HSE06, without phonons or spin–orbit coupling", "program": "dft", "known_error": "In our tests HSE06 closed several narrow gaps, of up to 0.3 eV, and an optical one of 0.75 eV. A zero can also be false where the real crystal has a lower symmetry."}, "notes": ["The calculation keeps the crystal's symmetry, so it could miss a gap that needs orbitals or charges to order, or atoms to pair."], "structure": {"cell": {"a": 7.469, "c": 18.037}, "sites": [["Sc", "6c", 0, 0, 0.2416], ["Sc", "18h", 0.1461, 0.8539, 0.0786], ["C", "3a", 0, 0, 0], ["Se", "9e", 0.5, 0, 0], ["S", "3b", 0, 0, 0.5], ["S", "9d", 0.5, 0, 0.5]], "relaxed_in": "r²SCAN", "starting_structure": "a calculated one from the Alexandria database"}, "values": {"band_gap_eV": 0.0}, "ground_state": {"method": "r²SCAN", "program": "dft", "energy_above_hull_meV_per_atom": 48, "band_gap_eV": 0.0, "magnetic_order": "none"}, "run_times": {"this_property": ["HSE06 single point with band energies (16 atoms, 4×4×4 k-mesh, bands at 6 k-points): 62 s on 16 vCPUs (AMD EPYC)."]}}